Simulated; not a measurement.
{"formula": "CdSbS2Cl", "space_group": "Pnma", "property": "point defect", "of": {"defect": "Cl on S's site", "site": ["S", "4c", 0.2392, 0.25, 0.3324]}, "method": {"name": "r²SCAN supercell at one k-point, searched from several starting structures in PBEsol, corrected for its size, and set against HSE06's band edges", "program": "VASP 6.6.1, with our DFT code for the band edges and the permittivity, and pydefect 0.10.1 for the correction"}, "notes": ["The remaining notes are on the crystal's structure and ground state.", "The gap in r²SCAN is typically 20 to 30% too narrow, by our tests."], "caution": "Some of these results are doubtful; see the notes after them.", "structure": {"cell": {"a": 9.689, "b": 3.923, "c": 12.589}, "sites": [["Cd", "4c", -0.0029, 0.25, 0.2321], ["Sb", "4c", 0.316, 0.25, 0.9654], ["S", "4c", 0.0516, 0.25, 0.6104], ["S", "4c", 0.2392, 0.25, 0.3324], ["Cl", "4c", 0.431, 0.25, 0.6084]], "relaxed_in": "r²SCAN", "starting_structure": "a measured one from the Crystallography Open Database"}, "values": {"host_band_gap_eV": 2.41, "stable_charges": [1, -1], "transition_levels": [{"charges": "+1/-1", "above_valence_band_eV": 2.04, "below_conduction_band_eV": 0.37}], "formation_energy_with_fermi_level_at_valence_band_top_eV": {"+1": -1.0, "0": 1.25, "-1": 3.08}, "formation_energy_with_fermi_level_in_mid_gap_eV": 0.2, "growth_for_these_energies": {"favours_the_defect": "most", "chemical_potentials_from_elements_at_0_K_eV": {"Cl": -1.46, "S": -0.51}, "in_equilibrium_with": ["elemental Sb", "solid CdCl₂ from the Materials Project", "solid Sb₂S₃ from the Materials Project"]}, "opposite_growth": {"chemical_potentials_from_elements_at_0_K_eV": {"Cl": -1.31, "S": 0.0}, "in_equilibrium_with": ["elemental S", "solid CdS from the Materials Project", "solid Sb₂S₃ from the Materials Project"], "adds_to_formation_energy_eV": 0.36}, "capture_of_a_carrier": {"charge_before": -1, "captures": "hole", "zero_phonon_line_eV": 1.82, "relaxation_energy_eV": 1.06, "mean_phonon_energy_meV": 14, "huang_rhys_factor": 76.4, "classical_barrier_to_nonradiative_capture_eV": 0.14, "emission_peak_if_radiative_eV": 0.77, "emission_width_at_300_K_eV": 0.56}}, "ground_state": {"method": "r²SCAN", "program": "our DFT code", "energy_above_hull_meV_per_atom": 0, "magnetic_order": "none"}, "notes_on_the_results": {"notes": ["Charges from +1 to −1 were calculated, in a supercell of 60 atoms whose images lie 9.7 Å apart. There, at one mean-value k-point, away from Γ, VASP relaxed 13 defect structures with PBEsol, and then, with r²SCAN, the best at each charge that the defect held. A relaxation stops, often at its first step in the second functional, once it is predicted to gain under 4 meV more in the first or 8 meV in the second, and that gain is counted. One that runs out of steps may have up to 50 meV left. The size correction (after Kumagai and Oba) uses a static permittivity of 14 to 63 by axis. Of two sites it is on the one that is lowest at a charge of +1, by 0.23 eV in PBEsol. Its other charges were started only there, and on another site its levels may differ.", "Aligned by the mean electrostatic potential, HSE06's valence-band top lies 0.32 eV below r²SCAN's, and its conduction-band bottom 0.15 eV above r²SCAN's, whose gap is 1.94 eV with the supercell's settings. These values leave out spin–orbit coupling, which narrows the ground state's gap by 0.06 eV. Unless it is said below, a deep level stays put while those edges move, so its depth changes by that edge's shift.", "The level (+1/−1) takes more than one electron at once (negative U), and there the charge 0 lies 0.21 eV higher.", "At a charge of +1, it has 2 Cd at 2.65 to 2.73 Å and 2 Sb at 2.96 Å, where S had 2 Cd at 2.63 to 2.66 Å and 2 Sb at 2.63 Å. At a charge of −1, it has 2 Cd at 2.55 to 2.68 Å and 1 Sb at 2.90 Å, where S had 2 Cd at 2.63 to 2.66 Å and 2 Sb at 2.63 Å (of which 1 Sb is now 3.54 Å away), and lies 1.0 Å off the site.", "At a charge of −1 the defect can capture a hole from the valence-band top, which frees 1.82 eV. The atoms then move, by 12.6 amu^½ Å in mass-weighted distance, and give 1.06 eV to phonons, so the emission peaks at 0.77 eV. Of that relaxation, 0.14 eV is the correction for the cell's size, mostly for the ions' polarisation beyond it. The motion and its forces are only those within the cell. By the forces that set off that motion, the phonons' mean energy is 14 meV, and so the Huang–Rhys factor is 76. That makes the band 0.28 eV wide at half its height in the cold, and 0.56 eV at 300 K. The two states' parabolas cross 0.14 eV up, which is the classical barrier to capture without light. Any error in HSE06's gap passes into these energies. This capture is at the level (0/−1), 1.82 eV above the valence-band top and 0.58 eV below the conduction-band bottom. That isn't among the levels above, since the state at a charge of 0 misses being stable by 0.21 eV where it comes nearest. In that state, with one unpaired electron and 53% of the atoms' spin on one Sb, it has 2 Cd at 2.57 to 2.68 Å and 1 Sb at 2.92 Å, where S had 2 Cd at 2.63 to 2.66 Å and 2 Sb at 2.63 Å (of which 1 Sb is now 3.29 Å away), and lies 0.6 Å off the site. Stiff modes rule the phonons' mean energy, so the Huang–Rhys factor is a lower bound. In our tests in GaN, this method's emission peaks were 0.15 to 0.9 eV too low.", "Cl₂ is taken as no richer than at 1000 K and 1 bar, and all else is at 0 K. With the Fermi level less than 1.00 eV above the valence-band top its energy is below zero, so it would form until it had pushed the Fermi level back.", "Only the nearest neighbours are listed, so longer bonds may be left out. HSE06 often makes so wide a gap too narrow, by a few tenths of an eV or, in the widest, by over 2 eV, so levels may lie further from one edge or both than is given, and one just inside the true gap may be missed. The edges' error also passes into the formation energies of charged states, and of those with a shallow or localised carrier."], "on_the_method": {"known_error": "This sort of defect wasn't checked systematically, but donors' levels deeper than 0.1 eV were 0.4 eV from measured ones on average, and anion vacancies' 0.6 eV; formation energies were 0.5 eV off for Schottky and Frenkel pairs, nearly all in halides, and a like calculation of neutral oxygen vacancies was 0.8 eV off."}}, "run_times": {"this_property": ["Our DFT code, r²SCAN single point, 2 runs (20 atoms): 15 s (20 k-points) and 27 s (84 k-points) on 4 vCPUs (AMD EPYC).", "Our DFT code, HSE06 single point with band energies (20 atoms, 24 k-points, bands at 3 k-points): 2.1 min on 32 vCPUs (AMD EPYC).", "Our DFT code, r²SCAN single point with band energies (20 atoms, 48 k-points, bands at 4 k-points): 20 s on 4 vCPUs (AMD EPYC).", "Our DFT code, r²SCAN DFPT Γ-point phonons, permittivity and Born charges with their ground state (20 atoms, 40 k-points, further k-points of its own for the field's response): 2.2 min on 16 vCPUs (AMD EPYC).", "pydefect, finite-size charge corrections, 13 runs: 2 to 3 s each on 4 vCPUs (AMD EPYC), summing to 29 s.", "Its runs, timed or not, include those on the perfect crystal, and any on an element, but not those behind its hull of competing phases."]}}